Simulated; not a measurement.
{"formula": "Pb2RhF8", "space_group": "P-1", "property": "effective masses", "method": {"name": "r²SCAN without spin–orbit coupling or phonons, as the bare bands' conductivity masses, averaged over each edge's carriers at 300 K", "program": "The DFT code and BoltzTraP2 26.3.1"}, "notes": ["A carrier's mass is the harmonic mean over directions.", "The distance to the next band is the least at one k-point, among the states within 0.1 eV of the edge.", "A density-of-states mass is that of one band with both spins which would hold as many carriers.", "Spin–orbit coupling on its heavy atoms can change the masses markedly.", "The moments are held in their order, which a real crystal may have lost at 300 K. Another order, even of nearly the same energy, can halve or double a heavy mass.", "Values are capped at 50 mₑ. A heavier mass is only rough, and the interpolation's noise can make it far too light.", "Coordinates of k are in the reciprocal axes of the conventional cell.", "The remaining notes are on the crystal's structure and ground state.", "The magnetic orders were compared without spin–orbit coupling, which is strong on Rh, and can change which is lowest.", "r²SCAN can choose the wrong magnetic order, or give one to a crystal that really has none."], "caution": "Some of these results are doubtful; see the notes after them.", "values": {"electron_mass_mₑ": 13, "electron_masses_by_direction_mₑ": {"at 5° from b": 5.9, "at 18° from a": 21, "at 5° from the normal to the ab plane": "over 50"}, "electron_density_of_states_mass_mₑ": 7.1, "effective_density_of_conduction_states_at_300_K_per_cm3": 4.7e+20, "conduction_bottom_at": "zone-boundary point k = (0.5, 0, 0.5)", "distance_to_the_next_conduction_band_of_its_spin_eV": 1.66, "distance_to_the_conduction_bottom_of_the_other_spin_eV": 1.38, "hole_mass_mₑ": 2.4, "hole_masses_by_direction_mₑ": {"at 21° from [10−1]": 1.8, "at 17° from [01−1]": 2.0, "at 6° from [111]": 4.9}, "hole_density_of_states_mass_mₑ": 1.6, "effective_density_of_valence_states_at_300_K_per_cm3": 5e+19, "valence_top_at": "zone-boundary point k = (0.5, 0, 0)", "distance_to_the_next_valence_band_of_its_spin_eV": 0.15, "distance_to_the_valence_top_of_the_other_spin_eV": 0.17}, "structure": {"cell": {"a": 4.754, "b": 6.196, "c": 6.629, "alpha": 72.45, "beta": 72.35, "gamma": 77.25}, "sites": [["Pb", "2i", 0.3481, 0.3389, 0.3465], ["Rh", "1a", 0, 0, 0], ["F", "2i", 0.1912, 0.6036, 0.5624], ["F", "2i", 0.2257, 0.7014, 0.0593], ["F", "2i", 0.2372, 0.1224, 0.1077], ["F", "2i", 0.2648, 0.0627, 0.7019]], "relaxed_in": "r²SCAN", "starting_structure": "a calculated one from the Alexandria database"}, "ground_state": {"method": "r²SCAN", "program": "dft", "energy_above_hull_meV_per_atom": 5, "magnetic_order": "ferromagnetic", "kind_of_order_is_decided_in_this_method": false}, "notes_on_the_results": {"notes": ["Electrons, whose edge lies at the zone-boundary point k = (0.5, 0, 0.5): 5.90 mₑ at 5° from b, 21.0 at 18° from a and 140 at 5° from the normal to the ab plane, with a harmonic mean of 13.4. Their density-of-states mass, that of one band with both spins which would hold as many carriers as all their valleys do, is 7.09 mₑ. At the edge's own wavevector, the next band of its spin lies 2.43 eV higher. Among the states within 0.1 eV of the edge, that vertical distance falls to about 1.66 eV. The other spin's edge lies about 1.38 eV higher.", "The gap of these bands, 0.37 eV, is well under HSE06's, 1.74, so their edges may be other states than the real ones, or have other shapes.", "The remaining notes are on the crystal's structure and ground state.", "The crystal's relaxation began in space group C2/m with 11 atoms in the primitive cell, and didn't keep that symmetry.", "The magnetic order is undecided, since the lowest states are too close to rank with confidence.", "The gap depends on the order: in r²SCAN and on the same k-points, another state, with opposed spins and no net moment, has a gap that is 0.07 eV wider.", "Without a U, the gap in r²SCAN of a compound with moments on an open d shell can be several times too narrow."], "on_the_method": {"known_error": "We have no test on magnets or on bands as narrow as its electrons', whose masses depend strongly on the functional, and whose real carriers often hop as small polarons."}}, "run_times": {"this_property": ["r²SCAN single point with band energies, 5 runs (11 atoms, 240 k-points, spin-polarised): from 15 s (bands at 164 k-points) to 28 s (bands at 320 k-points) on 16 vCPUs, summing to 1.7 min.", "BoltzTraP2, band interpolation and Boltzmann transport (11 atoms, 4 bands, 503 irreducible k-points): 9 s on 4 vCPUs (AMD EPYC).", "Together these used 28 vCPU-minutes."]}}